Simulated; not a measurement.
{"formula": "SrIn2As", "space_group": "Amm2", "property": "relaxed structure and formation energy", "method": {"name": "r²SCAN+rVV10", "program": "dft"}, "notes": ["A learned potential took the relaxation's first steps, and DFT finished it. No distortion of lower symmetry was looked for, except any that an order of spins or orbitals brings, so the crystal may be unstable against one.", "The hull is built from a list of measured and predicted phases of these elements, in the same method. Most of those were relaxed by a learned potential and then loosely by DFT, which in a few left the potential's cell as it was.", "The states at the Fermi level are averaged over about 0.1 eV.", "A label such as In1 counts that element's sites, in the structure's order.", "The formation energy is relative to fcc Sr (ferromagnetic in r²SCAN+rVV10, unlike the real metal; the moments lower that metal by about 8 meV per Sr atom), fcc In and grey As.", "Our list of phases has no other structure of this formula, so none was compared."], "values": {"formation_energy_eV_per_atom": -0.604, "energy_above_hull_meV_per_atom": 132, "cohesive_energy_eV_per_atom": 3.18, "band_gap_eV": 0.0, "states_at_fermi_level_per_eV_per_atom": 0.32, "unenhanced_sommerfeld_coefficient_mJ_per_K2_per_mol_of_atoms": 0.76, "density_g_per_cm3": 5.84, "volume_Å3_per_atom": 27.87, "magnetic_order": "none", "dimensions_of_bonding": 3, "is_polar": true, "nearest_neighbours_Å": {"In–As": 2.83, "Sr–As": 3.13}, "neighbours": {"Sr": "4 As at 3.13 Å and 3 In (1 at 3.34 and 2 at 3.48 Å) [SrAs₄, all to one side, with angles of 80, 98 and 163°]", "In1": "2 As at 2.89 Å (88° apart), 4 In at 3.25 Å and 3 Sr (1 at 3.34 and 2 at 3.48 Å)", "In2": "1 As at 2.83 Å and 4 In at 3.25 Å", "As": "3 In (1 at 2.83 and 2 at 2.89 Å) and 4 Sr at 3.13 Å"}, "lowest_mixture_of_other_formulas": [{"formula": "SrIn4", "space_group": "I4/mmm", "share_of_atoms": 0.391, "formation_energy_eV_per_atom": -0.404, "structure_is_from": "the Materials Project"}, {"formula": "SrIn2As2", "space_group": "P6_3/mmc", "share_of_atoms": 0.391, "formation_energy_eV_per_atom": -0.797, "structure_is_from": "the Materials Project"}, {"formula": "Sr3InAs3", "space_group": "Pnma", "share_of_atoms": 0.219, "formation_energy_eV_per_atom": -1.219, "structure_is_by_analogy": true}], "energy_above_that_mixture_meV_per_atom": 132}, "structure": {"cell": {"a": 4.006, "b": 4.72, "c": 11.79}, "sites": [["Sr", "2a", 0, 0, 0], ["In", "2a", 0, 0, 0.2832], ["In", "2b", 0.5, 0, 0.7004], ["As", "2b", 0.5, 0, 0.46]], "relaxed_in": "r²SCAN+rVV10", "before_relaxation": {"source": "a calculated one from the Alexandria database", "space_group": "Amm2", "cell": {"a": 4.061, "b": 4.813, "c": 11.899}, "sites": [["Sr", "2a", 0, 0, 0], ["In", "2a", 0, 0, 0.285], ["In", "2b", 0.5, 0, 0.7053], ["As", "2b", 0.5, 0, 0.4613]]}}, "notes_on_the_results": {"notes": ["Through its 4 As, Sr shares edges with 4 Sr, and corners with 4 Sr (Sr–As–Sr 163°). That count leaves out In.", "No moments survive from a start with parallel spins."], "on_the_method": {"known_error": "On compounds with a large volume per atom in our tests, it missed measured formation enthalpies by 0.06 eV per atom and volumes by 1.7% on average. Its competing phases and elements may have used any of our builds. Put on one zero, their energies agreed within 0.13 meV per atom in nine of ten, but about one magnetic run in fifty ended in another state."}}, "run_times": {"relaxation_and_ground_state": ["The learned potential PET-MAD, first guess at the structure, which DFT may not use (4 atoms): 11 s on 4 vCPUs (AMD EPYC).", "r²SCAN+rVV10 single point, 3 runs (4 atoms): from 9 s (270 k-points, light settings) to 15 s (270 k-points, spin-polarised, light settings) on 4 vCPUs (Intel Xeon), summing to 35 s.", "r²SCAN+rVV10 relaxation (4 atoms, 336 k-points, 6 steps): 17 s on 4 vCPUs (Intel Xeon).", "r²SCAN+rVV10 relaxation (4 atoms, 1,920 k-points, 7 steps): 16 s on 16 vCPUs (AMD EPYC).", "r²SCAN+rVV10 single point with band energies (4 atoms, 400 k-points, bands at 304 k-points): 7 s on 16 vCPUs (AMD EPYC).", "Together these used 10 vCPU-minutes."]}}